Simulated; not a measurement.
{"formula": "AgCu2SbSe4", "space_group": "I-42m", "property": "dielectric response", "method": {"name": "r²SCAN perturbation theory, at 0 K", "program": "dft", "known_error": "In our tests against measurements, in r²SCAN, electronic permittivities were typically 5% off (81 crystals)."}, "notes": ["HSE06, or a U, can also open a gap in a crystal that is really a metal, and an insulator's response then doesn't apply to it.", "The remaining notes are on the crystal's structure and ground state.", "The ground state's two gaps alone don't show whether spin–orbit coupling has inverted the bands.", "r²SCAN puts Cu's and Ag's filled d levels too high, so such a compound's gap is typically 0.6 to 1.1 eV too narrow, and can close."], "structure": {"cell": {"a": 5.849, "c": 11.297}, "sites": [["Ag", "2a", 0, 0, 0], ["Cu", "4d", 0, 0.5, 0.25], ["Sb", "2b", 0, 0, 0.5], ["Se", "8i", 0.245, 0.245, 0.3594]], "relaxed_in": "r²SCAN", "starting_structure": "a calculated one from the Alexandria database"}, "values": {"static_permittivity": null, "electronic_permittivity": null, "ionic_permittivity": null, "refractive_index": null, "principal_refractive_indices": null, "birefringence": null, "reflectance_below_the_gap": null, "electronic_polarisability_Å3_per_formula_unit": null, "static_permittivity_tensor": null, "electronic_permittivity_tensor": null, "born_charges_e": null, "infrared_active_frequencies_cm-1": null, "permittivity_that_each_adds": null, "other_optical_frequencies_cm-1": null, "highest_polar_longitudinal_frequency_cm-1": null}, "ground_state": {"method": "r²SCAN", "program": "dft", "energy_above_hull_meV_per_atom": 15, "magnetic_order": "none"}, "notes_on_the_results": {"notes": ["No permittivity is given. In r²SCAN the crystal has no gap, so it screens a steady field completely.", "The crystal has no gap in r²SCAN, and a separate run found one of 0.28 eV in HSE06. Band gap in HSE06, with spin–orbit coupling: 0.21 eV, against 0.28 eV without it."]}}